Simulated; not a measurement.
{"formula": "Cu2TiSe3", "space_group": "C2/m", "property": "band gap", "method": {"name": "HSE06, without phonons or spin–orbit coupling, but for the values that name the coupling", "program": "dft", "known_error": "In our tests on nine compounds of Cu with an early transition metal, HSE06 was usually too wide, by 0.3 eV on average, and in two such oxides of Ag it was within 0.25."}, "notes": ["HSE06's band edges were sought on its k-mesh, at points where the ground state's bands lie at or near their edges, and where its own levels pointed to a narrower gap. So a place that symmetry doesn't fix is usually taken from those bands, and is only rough.", "Coordinates of k are in the reciprocal axes of the conventional cell."], "values": {"band_gap_eV": 0.84, "gap_type": "indirect", "valence_top_at": "Γ", "conduction_bottom_at": "zone-boundary point k = (0, 0, 0.5)", "least_direct_gap_eV": 1.02, "least_direct_gap_at": "near k = (0.35, 0, 0.14)", "band_gap_with_spin_orbit_eV": 0.82}, "structure": {"cell": {"a": 18.724, "b": 3.758, "c": 6.691, "beta": 95.09}, "sites": [["Cu", "4i", 0.0418, 0, 0.1635], ["Cu", "4i", 0.2898, 0, 0.5626], ["Ti", "4i", 0.3532, 0, 0.9427], ["Se", "4i", 0.0901, 0, 0.8431], ["Se", "4i", 0.2448, 0, 0.2107], ["Se", "4i", 0.4172, 0, 0.6409]], "relaxed_in": "r²SCAN", "starting_structure": "a calculated one, made by putting other elements into a structure from the Materials Project or the Crystallography Open Database and relaxing it with the learned potential PET-OMat"}, "ground_state": {"method": "r²SCAN", "program": "dft", "energy_above_hull_meV_per_atom": 0, "band_gap_eV": 0.33, "magnetic_order": "none"}, "notes_on_the_results": {"notes": ["The gap with spin–orbit coupling is HSE06's, less the 0.02 eV that the coupling takes from the gap in r²SCAN on this structure."]}, "run_times": {"this_property": ["HSE06 single point with band energies (12 atoms, 80 k-points, bands at 6 k-points): 57 s on 16 vCPUs (AMD EPYC).", "HSE06 single point (12 atoms, 80 k-points): 3.2 min on 16 vCPUs (AMD EPYC).", "r²SCAN+SOC single point with band energies (12 atoms, 60 k-points, with a search for the band edges over many further k-points): 25 s on 16 vCPUs (AMD EPYC).", "Together these used 73 vCPU-minutes.", "Of these, the runs added for a study of the band edges with spin–orbit coupling (methods run: r²SCAN+SOC) used 6.7 vCPU-minutes.", "A calculation may also rest on runs that weren't added for it."]}}